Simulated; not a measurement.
{"formula": "BaGa2PaBr8", "space_group": "P2/m", "property": "band gap", "method": {"name": "HSE06, without phonons or spin–orbit coupling", "program": "dft", "known_error": "We have no test on such magnets, and in our tests on four magnetic dioxides of actinides HSE06 missed the measured gap by 0.3 eV on average."}, "notes": ["The least direct gap is taken within one spin.", "Spin–orbit coupling, which is left out, splits a partly filled f shell, and may change this gap markedly.", "Coordinates of k are in the reciprocal axes of the conventional cell.", "The remaining notes are on the crystal's structure and ground state.", "Few compounds of Pa have been made, so a missing competing phase is likelier than usual.", "A partly filled 5f shell has several states in r²SCAN, and a calculation can end in one that is up to 0.1 eV per atom above the lowest, with another gap and another ranking of the magnetic orders.", "r²SCAN puts the filled 5f levels of protactinium too high and the empty ones too low, so the real gap may be much wider than r²SCAN's, as it was by 1.5 to 2 eV in our tests of three dioxides.", "r²SCAN+rVV10 can choose the wrong magnetic order, or give one to a crystal that really has none."], "caution": "The crystal's structure or ground state is in some doubt; see the notes after the results.", "structure": {"cell": {"a": 7.175, "b": 9.256, "c": 6.711, "beta": 93.24}, "sites": [["Ba", "1a", 0, 0, 0], ["Ga", "2l", 0.5, 0.2355, 0.5], ["Pa", "1b", 0, 0.5, 0], ["Br", "2m", 0.2505, 0, 0.4032], ["Br", "2n", 0.2138, 0.5, 0.354], ["Br", "4o", 0.2395, 0.2791, 0.8706]], "relaxed_in": "r²SCAN+rVV10", "starting_structure": "a calculated one from the Alexandria database"}, "values": {"band_gap_eV": 3.19, "gap_type": "between opposite spins", "valence_top_at": "zone-boundary point k = (0.5, 0.5, 0)", "conduction_bottom_at": "zone-boundary point k = (0, 0.5, 0.5)", "least_direct_gap_eV": 3.23, "least_direct_gap_at": "zone-boundary point k = (0, 0.5, 0.5)", "band_gap_with_spin_orbit_eV": null}, "ground_state": {"method": "r²SCAN+rVV10", "program": "dft", "energy_above_hull_meV_per_atom": 111, "band_gap_eV": 1.14, "band_gap_with_spin_orbit_eV": 0.9, "magnetic_order": "ferromagnetic", "kind_of_order_is_decided_in_this_method": false}, "notes_on_the_results": {"notes": ["The valence top is in the minority spin, and the conduction bottom in the other.", "HSE06 with spin–orbit coupling isn't set up here for magnets. The change that the coupling makes in r²SCAN+rVV10 would leave a gap of 2.95 eV, but what it does to this partly filled shell there needn't hold in HSE06.", "The remaining notes are on the crystal's structure and ground state.", "The ground state's moments on protactinium are the spins alone, without the orbital moments that spin–orbit coupling brings. The real moments on protactinium, and their order, may be quite different, or they may vanish.", "The magnetic order is undecided, since the lowest states are too close to rank with confidence."]}, "run_times": {"this_property": ["HSE06 single point with band energies, 2 runs (12 atoms, 20 k-points, bands at 6 k-points, spin-polarised): 6.7 to 9.0 min each on 16 vCPUs (Intel Xeon).", "PBEsol+U single point, 2 runs (12 atoms, 8 k-points, spin-polarised): 18 to 47 s each on 4 vCPUs (Intel Xeon).", "PBEsol+U search for the lowest filling of the orbitals (12 atoms, 8 k-points, spin-polarised, light settings): 26 s on 4 vCPUs (Intel Xeon).", "Together these used 4.3 vCPU-hours."]}}